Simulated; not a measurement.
{"formula": "PdAlCrO6", "space_group": "P4_2nm", "property": "dielectric response", "method": {"name": "PBEsol+U (U = 2.8 eV on Cr) perturbation theory, at 0 K", "program": "dft", "known_error": "In our tests of PBEsol on magnetic insulators, nearly all with a U, the electronic permittivity was typically 17% above the measured one (17 crystals, whose mean errors ran from 5 to 40%), and the static one typically 15% off, mostly too high, and at worst by about 43% (19, many measured at room temperature)."}, "notes": ["The remaining notes are on the crystal's structure and ground state.", "r²SCAN can choose the wrong magnetic order, or give one to a crystal that really has none."], "caution": "The crystal's structure or ground state is in some doubt; see the notes after the results.", "structure": {"cell": {"a": 4.425, "c": 8.781}, "sites": [["Pd", "2a", 0, 0, 0], ["Al", "2a", 0, 0, 0.3319], ["Cr", "2a", 0, 0, 0.6645], ["O", "4c", 0.1863, 0.1863, 0.5001], ["O", "4c", 0.2014, 0.2014, 0.1737], ["O", "4c", 0.1974, 0.1974, 0.8233]], "relaxed_in": "r²SCAN", "starting_structure": "a calculated one from the Alexandria database"}, "values": {"static_permittivity": null, "electronic_permittivity": null, "ionic_permittivity": null, "refractive_index": null, "principal_refractive_indices": null, "birefringence": null, "reflectance_below_the_gap": null, "electronic_polarisability_Å3_per_formula_unit": null, "static_permittivity_tensor": null, "electronic_permittivity_tensor": null, "born_charges_e": null, "infrared_active_frequencies_cm-1": null, "permittivity_that_each_adds": null, "other_optical_frequencies_cm-1": null, "highest_polar_longitudinal_frequency_cm-1": null}, "ground_state": {"method": "r²SCAN", "program": "dft", "energy_above_hull_meV_per_atom": 51, "magnetic_order": "antiferromagnetic"}, "notes_on_the_results": {"notes": ["No permittivity is given. In r²SCAN the gap is under 0.3 eV, so the crystal was relaxed again in PBEsol+U, with a U of 2.8 eV on Cr. These results are for that crystal, and the structure that is given is the one from which it began. The new cell is the same size, and its gap on the k-mesh is 0.04 eV. In PBEsol+U the crystal has no gap, so it screens a steady field completely.", "The remaining notes are on the crystal's structure and ground state.", "Without a U, the gap in r²SCAN of a compound with moments on an open d shell can be several times too narrow."]}, "run_times": {"this_property": ["r²SCAN+U single point, 11 runs (18 atoms, spin-polarised): from 18 s (36 k-points, light settings) to 79 s (75 k-points) on 4 vCPUs (Intel Xeon), summing to 8.0 min.", "r²SCAN+U single point (18 atoms, 512 k-points, spin-polarised): 23 s on 16 vCPUs (AMD EPYC).", "r²SCAN+U search for the lowest filling of the orbitals, 2 runs (18 atoms, 18 k-points, spin-polarised, light settings): 25 to 59 s each on 4 vCPUs (Intel Xeon).", "r²SCAN+U relaxation (18 atoms, 216 k-points, spin-polarised, 5 steps): 33 s on 16 vCPUs (Intel Xeon).", "PBEsol+U single point, 9 runs (18 atoms, spin-polarised): from 14 s (36 k-points, light settings) to 46 s (75 k-points) on 4 vCPUs (Intel Xeon), summing to 4.1 min.", "PBEsol+U single point (18 atoms, 512 k-points, spin-polarised): 16 s on 16 vCPUs (AMD EPYC).", "PBEsol+U search for the lowest filling of the orbitals, 2 runs (18 atoms, 18 k-points, spin-polarised, light settings): 18 to 41 s each on 4 vCPUs (Intel Xeon).", "PBEsol+U relaxation (18 atoms, 216 k-points, spin-polarised, 5 steps): 15 s on 16 vCPUs (AMD EPYC).", "PBEsol+U single point with band energies, 4 runs (18 atoms, 512 k-points, spin-polarised): from 37 s (bands at 60 k-points) to 76 s (bands at 371 k-points) on 16 vCPUs (Intel Xeon), summing to 4.1 min.", "Together these used 2.4 vCPU-hours."]}}